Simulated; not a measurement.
{"formula": "AgCrTiS4", "space_group": "P2", "property": "Bader charges", "method": {"name": "r²SCAN, with Bader's analysis of the density", "program": "our DFT code", "known_error": "In our tests on over 100 crystals, our DFT code's and VASP's mean charges of an element differed by 0.01 e in the median, and by about 0.3 e at most, in perchlorates, where our DFT code's match a calculation with all the electrons."}, "notes": ["Sites are numbered by element in the order of the structure's list, and are given only where an element's atoms differ by 0.05 e or more.", "A Bader charge is not an oxidation state: in a salt it's usually smaller, and in an alloy it also counts how the atoms share the space.", "Our own script averages the atoms' charges, and gives any maximum of the density on a bond between two like atoms of a non-metal or metalloid to those atoms.", "The remaining notes are on the crystal's structure and ground state.", "r²SCAN can choose the wrong magnetic order, or give one to a crystal that really has none."], "caution": "The crystal's structure or ground state is in some doubt; see the notes after the results.", "structure": {"cell": {"a": 5.994, "b": 6.936, "c": 6.457, "beta": 93.1}, "sites": [["Ag", "1a", 0, 0, 0], ["Ag", "1a", 0, 0.4867, 0], ["Cr", "1b", 0, 0.4827, 0.5], ["Cr", "1d", 0.5, 0.2267, 0.5], ["Ti", "1b", 0, 0.9888, 0.5], ["Ti", "1d", 0.5, 0.7178, 0.5], ["S", "2e", 0.1786, 0.7289, 0.7163], ["S", "2e", 0.1825, 0.2332, 0.7127], ["S", "2e", 0.321, 0.4753, 0.2893], ["S", "2e", 0.3246, 0.9783, 0.2885]], "relaxed_in": "r²SCAN", "starting_structure": "a calculated one from the Alexandria database"}, "values": {"mean_charges_e": {"Ag": 0.55, "Cr": 1.39, "Ti": 1.87, "S": -0.95}, "charges_of_unlike_sites_e": {"S1": -0.99, "S2": -0.94, "S3": -0.92, "S4": -0.97}, "mean_basin_volumes_Å3": {"Ag": 18.4, "Cr": 9.5, "Ti": 8.8, "S": 24.3}}, "ground_state": {"method": "r²SCAN", "program": "our DFT code", "energy_above_hull_meV_per_atom": 17, "magnetic_order": "antiferromagnetic"}, "notes_on_the_results": {"notes": ["The remaining notes are on the crystal's structure and ground state.", "Another structure of this formula, one from the Materials Project in space group I2_12_12_1, lies 13 meV per atom below the crystal.", "Without a U, the gap in r²SCAN of a compound with moments on an open d shell can be several times too narrow."]}, "run_times": {"this_property": ["Our DFT code, r²SCAN single point with Bader charges (28 atoms, 80 k-points, spin-polarised): 98 s on 16 vCPUs (Intel Xeon)."]}}